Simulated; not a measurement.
{"formula": "NiSe2", "space_group": "Pa-3", "property": "shifts of the vibrations at Γ with pressure", "method": {"name": "harmonic modes at Γ, from force constants by displacements in r²SCAN, in cells with 1% less and more volume, with the shape and atoms relaxed, in the same magnetic order", "program": "The DFT code, with our own scripts for the modes and their slopes", "known_error": "We haven't tested a magnet's slopes against measurement, but in 14 insulators without moments, half of 62 measured slopes, all under 10 cm⁻¹ per GPa, were met within 0.4."}, "notes": ["A Grüneisen parameter is −d ln ν/d ln V, and a slope is that times the frequency over the bulk modulus, both at zero pressure and 0 K.", "In our tests, two codes' Grüneisen parameters differed by up to 0.15 for lines above 170 cm⁻¹, and mostly by up to 0.4 for those from 90 to 150, and none under 90 was compared. For a line near 90 cm⁻¹ that pressure softens fast, they were −5.9 and −4.4.", "Polar modes are taken at their transverse frequencies.", "The magnetic order lowers the symmetry, and so splits some lines. Their means are given.", "The remaining notes are on the crystal's structure and ground state.", "r²SCAN's large moments can open a gap in a chalcogenide or pnictide of Fe, Co or Ni that is really a metal, as FeSe is, though a real gap may also be over twice as wide.", "r²SCAN can choose the wrong magnetic order, or give one to a crystal that really has none."], "caution": "The crystal's structure or ground state is in some doubt; see the notes after the results.", "values": {"highest_mode_slope_cm-1_per_GPa": 1.2, "highest_mode_gruneisen_parameter": 0.35, "least_gruneisen_parameter_of_modes_from_50_cm-1": 0.04, "modes": [{"frequency_cm-1": 105, "symmetry": "Tu", "allowed_in": "infrared", "gruneisen_parameter": 0.6, "slope_cm-1_per_GPa": 0.8, "kinetic_energy_and_motion": "Se 69%, Ni 31%"}, {"frequency_cm-1": 110, "symmetry": "Au", "allowed_in": "neither Raman nor infrared", "gruneisen_parameter": 0.9, "slope_cm-1_per_GPa": 1.4, "kinetic_energy_and_motion": "Se 73%, Ni 27%"}, {"frequency_cm-1": 115, "symmetry": "Eu", "allowed_in": "neither Raman nor infrared", "gruneisen_parameter": 0.7, "slope_cm-1_per_GPa": 1.0, "kinetic_energy_and_motion": "Se 60%, Ni 40%"}, {"frequency_cm-1": 148, "symmetry": "Tu", "allowed_in": "infrared", "gruneisen_parameter": 0.7, "slope_cm-1_per_GPa": 1.3, "kinetic_energy_and_motion": "Ni 58%, Se 42%"}, {"frequency_cm-1": 153, "symmetry": "Tg", "allowed_in": "Raman", "gruneisen_parameter": 1.3, "slope_cm-1_per_GPa": 2.7, "kinetic_energy_and_motion": "Se 100%"}, {"frequency_cm-1": 160, "symmetry": "Eg", "allowed_in": "Raman", "gruneisen_parameter": 1.1, "slope_cm-1_per_GPa": 2.2, "kinetic_energy_and_motion": "Se 100%"}, {"frequency_cm-1": 171, "symmetry": "Tg", "allowed_in": "Raman", "gruneisen_parameter": 1.3, "slope_cm-1_per_GPa": 2.9, "kinetic_energy_and_motion": "Se 100%"}, {"frequency_cm-1": 172, "symmetry": "Tu", "allowed_in": "infrared", "gruneisen_parameter": 2.15, "slope_cm-1_per_GPa": 4.8, "kinetic_energy_and_motion": "Ni 59%, Se 41%; stretches Ni–Se"}, {"frequency_cm-1": 173, "symmetry": "Au", "allowed_in": "neither Raman nor infrared", "gruneisen_parameter": 1.5, "slope_cm-1_per_GPa": 3.4, "kinetic_energy_and_motion": "Ni 73%, Se 27%; stretches Ni–Se"}, {"frequency_cm-1": 186, "symmetry": "Tu", "allowed_in": "infrared", "gruneisen_parameter": 2.18, "slope_cm-1_per_GPa": 5.3, "kinetic_energy_and_motion": "Ni 59%, Se 41%; stretches Ni–Se"}, {"frequency_cm-1": 187, "symmetry": "Eu", "allowed_in": "neither Raman nor infrared", "gruneisen_parameter": 2.5, "slope_cm-1_per_GPa": 6.1, "kinetic_energy_and_motion": "Ni 60%, Se 40%; stretches Ni–Se"}, {"frequency_cm-1": 200, "symmetry": "Tu", "allowed_in": "infrared", "gruneisen_parameter": 1.87, "slope_cm-1_per_GPa": 4.9, "kinetic_energy_and_motion": "Ni 65%, Se 35%; stretches Ni–Se"}, {"frequency_cm-1": 250, "symmetry": "Ag", "allowed_in": "Raman", "gruneisen_parameter": 0.04, "slope_cm-1_per_GPa": 0.1, "kinetic_energy_and_motion": "Se 100%; stretches Se–Se"}, {"frequency_cm-1": 265, "symmetry": "Tg", "allowed_in": "Raman", "gruneisen_parameter": 0.35, "slope_cm-1_per_GPa": 1.2, "kinetic_energy_and_motion": "Se 100%; stretches Se–Se"}], "bulk_modulus_GPa": 77}, "structure": {"cell": {"a": 6.034}, "sites": [["Ni", "4a", 0, 0, 0], ["Se", "8c", 0.3861, 0.3861, 0.3861]], "relaxed_in": "r²SCAN", "starting_structure": "a measured one from the Crystallography Open Database"}, "ground_state": {"method": "r²SCAN", "program": "dft", "energy_above_hull_meV_per_atom": 0, "magnetic_order": "antiferromagnetic"}, "notes_on_the_results": {"notes": ["A separate calculation of its harmonic spectrum, by frozen waves, found no imaginary mode at its own wavevectors.", "The remaining notes are on the crystal's structure and ground state.", "In its magnetic order, a distortion strains the crystal by up to 0.2% and shifts atoms by up to 0.02 Å, which is averaged out in the structure that is given."]}, "run_times": {"this_property": ["r²SCAN relaxation in a fixed cell, 6 runs (24 atoms, 100 k-points, spin-polarised): from 79 s (1 step) to 2.2 min (4 steps) on 16 vCPUs (AMD EPYC), summing to 11 min.", "r²SCAN finite-difference Γ-point phonons with their ground state, 3 runs (24 atoms, 100 k-points, spin-polarised): 13 to 17 min each on 16 vCPUs (AMD EPYC), summing to 44 min.", "Together these used 15 vCPU-hours."]}}